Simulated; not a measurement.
{"formula": "TlCuPS3", "space_group": "P2_1/c", "property": "Seebeck coefficient against doping and temperature", "of": {"carriers": "holes"}, "method": {"name": "Boltzmann equation at a constant relaxation time, on HSE06's bands with spin–orbit coupling, as our own script fitted them to its levels and r²SCAN's", "program": "The DFT code and BoltzTraP2 26.3.1", "known_error": "In our only tests with gaps over 1 eV in r²SCAN, on three oxides and TiCoSb, whose gaps reach 2.2 eV, it fell short of all 14 measured coefficients, typically by a third."}, "notes": ["BoltzTraP2 interpolated the bands from 219 k-points that symmetry leaves distinct, and misses further points near the edges by about 2 meV.", "Each mass is that of one parabolic band with as many holes and the same conductivity or Seebeck coefficient.", "The values without an axis are for grains of all orientations side by side. In so low a symmetry the axes are the conductivity's principal ones, which are found anew at each doping and temperature.", "While one sign of carrier conducts, the coefficient depends on how the relaxation time changes with energy, and not on its length. The second set of values has scattering in proportion to the density of states, which in doped crystals missed measurements by more, nearly always falling short, and sometimes had the wrong sign.", "The highest power factor is sought among the dopings of 10¹⁷ to 10²¹ per cm³ that give the coefficient the carriers' own sign, and leave the Fermi level within 0.5 eV of the gap.", "Doping only moves the Fermi level in the static crystal's bands, which is crude at 10²¹ per cm³. Phonon drag and polarons are left out, and whether the crystal can be so doped or so heated isn't calculated.", "The remaining notes are on the crystal's structure and ground state.", "r²SCAN puts Cu's and Ag's filled d levels too high, so such a compound's gap is typically 0.6 to 1.1 eV too narrow, and can close.", "With spin–orbit coupling a gap in r²SCAN is usually too narrow, so it needn't be nearer the real one than the gap without."], "values": {"net_doping_per_cm3": [1e+18, 1e+19, 1e+20, 1e+21], "seebeck_coefficient_microvolt_per_K": {"300 K": [625, 427, 235, 73], "600 K": [715, 516, 320, 132], "900 K": [767, 569, 371, 180]}, "seebeck_coefficient_with_scattering_by_density_of_states_microvolt_per_K": {"300 K": [549, 352, 161, 11], "600 K": [651, 453, 256, 73], "900 K": [710, 512, 315, 125]}, "seebeck_coefficient_by_axis_microvolt_per_K": {"best conducting": {"300 K": [611, 413, 219, 48], "600 K": [697, 498, 301, 115], "900 K": [755, 557, 360, 171]}, "second": {"300 K": [659, 462, 270, 92], "600 K": [733, 534, 337, 142], "900 K": [774, 575, 377, 181]}, "third": {"300 K": [633, 436, 249, 109], "600 K": [741, 542, 346, 160], "900 K": [787, 589, 391, 197]}}, "conductivity_over_relaxation_time_1e18_per_ohm_m_s": {"300 K": [0.017, 0.17, 1.6, 10], "600 K": [0.0091, 0.091, 0.88, 6.6], "900 K": [0.0058, 0.058, 0.56, 4.7]}, "conductivity_over_relaxation_time_by_axis_1e18_per_ohm_m_s": {"best conducting": {"300 K": [0.032, 0.32, 3.0, 15], "600 K": [0.015, 0.15, 1.4, 9.6], "900 K": [0.0087, 0.087, 0.85, 6.8]}, "second": {"300 K": [0.011, 0.11, 1.1, 9.6], "600 K": [0.0075, 0.075, 0.74, 6.1], "900 K": [0.0051, 0.051, 0.5, 4.3]}, "third": {"300 K": [0.008, 0.08, 0.75, 5.6], "600 K": [0.005, 0.05, 0.49, 4.1], "900 K": [0.0035, 0.035, 0.35, 3.1]}}, "fermi_level_below_the_valence_band_top_eV": {"300 K": [-0.13, -0.07, 0.0, 0.09], "600 K": [-0.33, -0.21, -0.09, 0.05], "900 K": [-0.55, -0.37, -0.19, 0.0]}, "conductivity_mass_in_electron_masses": {"300 K": [1.6, 1.6, 1.7, 2.8], "600 K": [3.1, 3.1, 3.2, 4.3], "900 K": [4.9, 4.9, 5.0, 6.0]}, "seebeck_mass_in_electron_masses": {"300 K": [2.8, 2.8, 2.8, 2.5], "600 K": [2.8, 2.8, 2.8, 2.6], "900 K": [2.8, 2.8, 2.8, 2.7]}, "highest_power_factor_over_relaxation_time_1e10_W_per_m_K2_s": {"300 K": 10, "600 K": 13, "900 K": 15}, "doping_at_that_power_factor_per_cm3": {"300 K": 2e+20, "600 K": 5e+20, "900 K": 9e+20}, "seebeck_coefficient_at_that_power_factor_microvolt_per_K": {"300 K": 171, "600 K": 189, "900 K": 192}, "gap_of_these_bands_eV": 2.7}, "structure": {"cell": {"a": 7.498, "b": 8.754, "c": 11.095, "beta": 130.9}, "sites": [["Tl", "4e", 0.1913, 0.0235, 0.2592], ["Cu", "4e", 0.4163, 0.1663, 0.7392], ["P", "4e", 0.4253, 0.606, 0.4259], ["S", "4e", 0.1887, 0.5299, 0.199], ["S", "4e", 0.282, 0.7244, 0.5038], ["S", "4e", 0.29, 0.222, 0.018]], "relaxed_in": "r²SCAN", "starting_structure": "a calculated one from the Materials Project"}, "ground_state": {"method": "r²SCAN", "program": "dft", "energy_above_hull_meV_per_atom": 0, "magnetic_order": "none"}, "notes_on_the_results": {"notes": ["The bands are r²SCAN's, corrected by a fit to HSE06's own levels at 47 k-points. Near the edges the fit misses a point that is left out of it by about 12 meV, on average.", "The bands have a gap of 2.70 eV, against a gap of 2.02 eV in r²SCAN with spin–orbit coupling.", "Within 0.3 eV of their top, the valence bands have maxima at a point near k = (0.27, 0, 0) (2 valleys), at the zone-boundary point k = (0.5, 0, 0) (one valley, 0.09 eV lower), at Γ (one valley, 0.19 eV lower), at a point near k = (0.5, 0.29, 0) (2 valleys, 0.20 eV lower) and further off at other points. Here k is in the reciprocal axes of the conventional cell. Near the valence band's top the fit misses one of HSE06's own levels by 40 meV, so a valley there may be only the fit's, and the holes' masses and coefficients may be well off. Valleys with a barrier of under 15 meV between them count as one."]}, "run_times": {"this_property": ["r²SCAN+SOC single point with band energies, 7 runs (24 atoms, 3×3×3 k-mesh): from 38 s (bands at 5 k-points) to 2.5 min (bands at 54 k-points) on 16 vCPUs (Intel Xeon), summing to 9.8 min.", "Gaussian-process model of a hybrid's correction to the bands, 4 runs: 2 to 3 s each on 4 vCPUs, summing to 9 s.", "HSE06+SOC single point with band energies, 7 runs (24 atoms, 8 k-points, bands at 6 k-points, light settings): 2.4 to 3.2 min each on 32 vCPUs (Intel Xeon), summing to 20 min.", "BoltzTraP2, band interpolation and Boltzmann transport (24 atoms, 21 bands, 219 irreducible k-points): 7 s on 4 vCPUs (AMD EPYC).", "BoltzTraP2, band interpolation and search for valleys (24 atoms, 21 bands, 219 irreducible k-points): 4 s on 4 vCPUs (AMD EPYC).", "Together these used 14 vCPU-hours."]}}